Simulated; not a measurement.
{"series": "Scattering at the faces of Ru (hcp), with a thin quenched layer of SiO2", "what_changes": "the face", "about": "These values are gathered from the members' own records, and the series may have further members that aren't given here. A pair of members is compared in the methods that have both. The methods disagree on it if two put it in opposite orders, each by more than any stated margin, and it's otherwise too close to tell if one is within that margin. Signs are counted likewise. A percentage is null where the mean size is within the margin. Agreement between methods doesn't show that they're right.", "quantities": [{"quantity": "drift_lost", "methods_and_checks": ["Plane-wave PAW DFT in the DFT code gave the probabilities with which the face reflects each Bloch state at the Fermi level of a half-infinite crystal into each other one. Boltzmann's equation then gave what that costs a current along the face, with the crystal's own band velocities and one mean free path for all states. Nothing is fitted. Structures were relaxed in r²SCAN (with rVV10 under a sheet), in cells about 1 nm wide, but for steps and ordered layers. A learned potential first relaxed any defects and roughness, and annealed or melted any cover that was laid at random, which may have ordered. All methods share those structures. Faces and their endings were chosen by their geometry, and not by their energies. drift_lost is 0 for a face that keeps every electron's velocity along it, and 1 for a diffuse one, and it passes 1 where electrons are turned back. One minus it is the specularity that gives a thick film the same resistivity under Fuchs' boundary condition on this crystal's own Fermi surface. That isn't the one that the free-electron formula would fit, nor the share that keeps its wavevector. The added resistivity times the thickness is for one such face on a film that is much thicker than the mean free path, and doesn't depend on that path. Both are means over the current's directions in the face, unless one is named. A point defect's cross-section is the rise in drift_lost over the flat bare face's, times the area for each defect. The atoms are frozen. Left out are roughness on scales beyond the cell, any conduction by surface states or by a covering layer itself, collisions while an electron lingers at the face, and a thin film's own quantised bands. This method missed its lab check. The main method differed from 14 measured rises in resistivity of thin single-crystal films, of 6 elemental metals, by a factor of 1.8 on average (all too low), with a guessed roughness or cover and the other face diffuse. In the one magnet it was over fourfold too low. It differed from 12 measured effects of covering or roughening a face by a factor of 2.0 on average, and on differences between one metal's covers did hardly better than predicting none. Nearly all of those measurements are from one laboratory. No compound has a firm check. Earlier calculations of scattering at faces missed too. For adsorbates in eight small cells, a cutoff of 570 eV, a thicker slab and a denser self-consistent mesh each moved drift_lost by at most 1.5%, four times the summed k-points by at most 3% (but one bare face's by 7%), and a deeper and finer relaxation by at most 6%. Cells 1.5 times as wide moved it by at most 3% for four rough faces and by +13% for an oxidised one, and raised four lone adsorbates' cross-sections by 0 to 23%. A smearing of 0.2 eV can itself change a face's reflections. Quantum wave packets, in tight-binding models fitted to DFT, were run on wide unrelaxed films 4 to 10 nm thick, with a lifetime of 15 fs. Their rise over the bulk's resistivity was the following multiple of this model's for the same finite film: 1.07 to 1.4 for rough Cu(111) and Cu(100), 1.4 to 1.6 for rough Rh(111), 1.6 to 2.4 for rough Mo(100), 0.8 to 0.9 for flat Cu(111), 1.2 to 1.3 for flat Rh(111), and 1.6 to 1.9 for flat Mo(100). On flat Cu(100) they gave a rise of 2 to 4%, where this model gives under 0.5%."], "members": [{"member": "Ru(0001)", "r²SCAN": 0.493, "PBEsol": 0.491, "LAK": 0.496}, {"member": "Ru(10-10), ending in Ru that lies 0.78 Å above the next layer", "r²SCAN": 0.81, "PBEsol": 0.807, "LAK": 0.815}, {"member": "Ru(10-11), ending in Ru that lies 0.34 Å above the next layer", "note": "Its two samples' drift_lost differs by 0.06.", "r²SCAN": 0.85, "PBEsol": 0.851, "LAK": 0.854}, {"member": "Ru(11-20)", "note": "Its two samples' drift_lost differs by 0.06.", "r²SCAN": 0.823, "PBEsol": 0.815, "LAK": 0.826}], "agreement": {"margin": 0.02, "all methods": {"on_each_member's_sign": {"agree": 4, "disagree": 0}, "on_each_pair's_order": {"agree": 5, "disagree": 0, "too_close_to_tell": 1}}, "PBEsol against r²SCAN": {"on_each_member's_sign": {"agree": 4, "disagree": 0}, "on_each_pair's_order": {"agree": 5, "disagree": 0, "too_close_to_tell": 1}, "mean_difference": -0.003, "mean_absolute_difference_as_percent_of_the_mean_size": 0.5, "mean_absolute_difference_in_changes_between_members_as_percent_of_their_mean_size": 2.6}, "LAK against r²SCAN": {"on_each_member's_sign": {"agree": 4, "disagree": 0}, "on_each_pair's_order": {"agree": 5, "disagree": 0, "too_close_to_tell": 1}, "mean_difference": 0.00375, "mean_absolute_difference_as_percent_of_the_mean_size": 0.5, "mean_absolute_difference_in_changes_between_members_as_percent_of_their_mean_size": 0.6}}}, {"quantity": "one face's added resistivity times the film's thickness, in µΩ cm nm", "methods_and_checks": ["Plane-wave PAW DFT in the DFT code gave the probabilities with which the face reflects each Bloch state at the Fermi level of a half-infinite crystal into each other one. Boltzmann's equation then gave what that costs a current along the face, with the crystal's own band velocities and one mean free path for all states. Nothing is fitted. Structures were relaxed in r²SCAN (with rVV10 under a sheet), in cells about 1 nm wide, but for steps and ordered layers. A learned potential first relaxed any defects and roughness, and annealed or melted any cover that was laid at random, which may have ordered. All methods share those structures. Faces and their endings were chosen by their geometry, and not by their energies. drift_lost is 0 for a face that keeps every electron's velocity along it, and 1 for a diffuse one, and it passes 1 where electrons are turned back. One minus it is the specularity that gives a thick film the same resistivity under Fuchs' boundary condition on this crystal's own Fermi surface. That isn't the one that the free-electron formula would fit, nor the share that keeps its wavevector. The added resistivity times the thickness is for one such face on a film that is much thicker than the mean free path, and doesn't depend on that path. Both are means over the current's directions in the face, unless one is named. A point defect's cross-section is the rise in drift_lost over the flat bare face's, times the area for each defect. The atoms are frozen. Left out are roughness on scales beyond the cell, any conduction by surface states or by a covering layer itself, collisions while an electron lingers at the face, and a thin film's own quantised bands. This method missed its lab check. The main method differed from 14 measured rises in resistivity of thin single-crystal films, of 6 elemental metals, by a factor of 1.8 on average (all too low), with a guessed roughness or cover and the other face diffuse. In the one magnet it was over fourfold too low. It differed from 12 measured effects of covering or roughening a face by a factor of 2.0 on average, and on differences between one metal's covers did hardly better than predicting none. Nearly all of those measurements are from one laboratory. No compound has a firm check. Earlier calculations of scattering at faces missed too. For adsorbates in eight small cells, a cutoff of 570 eV, a thicker slab and a denser self-consistent mesh each moved drift_lost by at most 1.5%, four times the summed k-points by at most 3% (but one bare face's by 7%), and a deeper and finer relaxation by at most 6%. Cells 1.5 times as wide moved it by at most 3% for four rough faces and by +13% for an oxidised one, and raised four lone adsorbates' cross-sections by 0 to 23%. A smearing of 0.2 eV can itself change a face's reflections. Quantum wave packets, in tight-binding models fitted to DFT, were run on wide unrelaxed films 4 to 10 nm thick, with a lifetime of 15 fs. Their rise over the bulk's resistivity was the following multiple of this model's for the same finite film: 1.07 to 1.4 for rough Cu(111) and Cu(100), 1.4 to 1.6 for rough Rh(111), 1.6 to 2.4 for rough Mo(100), 0.8 to 0.9 for flat Cu(111), 1.2 to 1.3 for flat Rh(111), and 1.6 to 1.9 for flat Mo(100). On flat Cu(100) they gave a rise of 2 to 4%, where this model gives under 0.5%."], "members": [{"member": "Ru(0001)", "r²SCAN": 3.53, "PBEsol": 3.53, "LAK": 3.56}, {"member": "Ru(10-10), ending in Ru that lies 0.78 Å above the next layer", "r²SCAN": 5.48, "PBEsol": 5.47, "LAK": 5.51}, {"member": "Ru(10-11), ending in Ru that lies 0.34 Å above the next layer", "note": "Its two samples' drift_lost differs by 0.06.", "r²SCAN": 7.66, "PBEsol": 7.7, "LAK": 7.68}, {"member": "Ru(11-20)", "note": "Its two samples' drift_lost differs by 0.06.", "r²SCAN": 6.34, "PBEsol": 6.3, "LAK": 6.34}], "agreement": {"margin": 0.3, "all methods": {"on_each_member's_sign": {"agree": 4, "disagree": 0}, "on_each_pair's_order": {"agree": 6, "disagree": 0}}, "PBEsol against r²SCAN": {"on_each_member's_sign": {"agree": 4, "disagree": 0}, "on_each_pair's_order": {"agree": 6, "disagree": 0}, "mean_difference": -0.0025, "mean_absolute_difference_as_percent_of_the_mean_size": 0.4, "mean_absolute_difference_in_changes_between_members_as_percent_of_their_mean_size": 1.9}, "LAK against r²SCAN": {"on_each_member's_sign": {"agree": 4, "disagree": 0}, "on_each_pair's_order": {"agree": 6, "disagree": 0}, "mean_difference": 0.02, "mean_absolute_difference_as_percent_of_the_mean_size": 0.3, "mean_absolute_difference_in_changes_between_members_as_percent_of_their_mean_size": 0.8}}}]}